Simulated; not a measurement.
{"material": "In(101) on Ta-ended TaN(0001) (tungsten carbide structure)", "family": "metal films on conducting carbides and nitrides", "design": {"metal": "In(101)", "substrate": "theta-TaN(0001):Ta"}, "interface": "In(101) on Ta-ended TaN(0001) (tungsten carbide structure)", "metal_structure": "body-centred tetragonal", "model": "A clean film on a clean face, at 0 K. It is strained to a common cell with at least six of its atoms to a layer, and never to a smaller one or a multiple of that, even where the two lattices match, so it usually meets the face at many different sites. The work of adhesion is the work to part them, or twice the metal's surface energy if that is less. The contact angle follows from it by the Young–Dupré equation.", "method": "r²SCAN+rVV10 with PAW at 450 eV, in the DFT code. The learned potential PET-MAD searched for the face's reconstruction and the film's placing, and DFT relaxed the lowest that it found, with the ceramic's lower half held and the film's outer layers rigid. There is no dipole correction. Each material's crystal and surface energy, and an insulator's band edges, were calculated once beforehand, and aren't among this design's timed runs.", "check_against_measurements": {"summary": "The work of adhesion was compared with published wetting, mostly read at second hand (Samsonov 1980, Xiao 1996, Nicholas 1998, Frage 2002, and others). Nearly all is of liquid drops, whose works were divided by 0.78, the median ratio of the liquids' measured tensions to the calculated surface energies. Only six pairs on these crystals were scored, too few for a verdict. Changes between Ag, Cu, Co and Ni on TiN were 0.89 J/m² off, against 1.68 for predicting none. The one change of substrate was 2.7 J/m² off, against a single doubtful angle for Co on ZrN, so the least change is supported only for a change of metal. On TiN and TiC, Ag, Cu, Co and Sn came out 0.5 to 1.2 J/m² too high. Pairs that reacted in the laboratory or were disputed were left out, though some are allowed here, such as Co on TiC. The angle was not scored, and the height is unchecked. Those six are all on the rock salt structure. Two that were found later, Cu on Mo₂C and Ag on Ti₂SnC, were missed by 0.1 and 0.2 J/m². The second was calculated to wet fully, so its value is just twice silver's surface energy. The other structures are unchecked, as are films of Sb, Bi and compounds.", "properties": {"work of adhesion": {"bar": "missed, with an error in a change of 1.30 J/m² where at most 0.45 was allowed, on 4 independent changes where 8 were needed", "least_change_taken_as_resolved": "1.5 J/m²"}}}, "warnings": ["This face's ending names its highest atoms, or an ionic crystal's highest cation, which needn't make up its whole outer plane."], "caution": "Some of these results are doubtful; see the notes after them.", "work_of_adhesion_J_per_m2": 1.03, "work_to_part_J_per_m2": 3.03, "work_to_part_before_sides_relax_J_per_m2": 3.25, "work_to_part_by_PET_MAD_J_per_m2": 3.46, "given_back_as_sides_relax_J_per_m2": {"film": 0.21, "ceramic": 0.02}, "contact_angle_degrees": 0, "metal_surface_energy_J_per_m2": 0.52, "ceramic_surface_energy_mean_of_both_faces_J_per_m2": 4.51, "first_layer_above_highest_ceramic_atom_angstrom": 2.45, "first_layer_to_nearest_ceramic_atom": {"In–Ta": {"least_angstrom": 2.88, "mean_angstrom": 2.9, "film_atoms": 7, "film_atoms_near_the_least": 7, "near_means_within_angstrom": 0.35}, "In–N": {"least_angstrom": 3.92, "mean_angstrom": 3.97, "film_atoms": 7, "film_atoms_near_the_least": 7, "near_means_within_angstrom": 0.35}}, "in_the_top_angstrom_of_a_cell_of_the_bare_face": "1 Ta", "area_angstrom2": 66.9, "film_principal_strains": [0.0291, -0.0222], "angle_as_laid_between_film_shortest_in_plane_bond_and_face_shortest_repeat_degrees": 19.1, "k_mesh": [4, 4, 1], "crystals": ["TaN is indexed in P-6m2, with a = 2.930 Å, c = 2.880 Å, as DFT relaxed it. It started from the Crystallography Open Database's entry 1538016, which PET-MAD relaxed first."], "structure_relaxed_by_PET_MAD": {"cell_angstrom": [[-4.395, -7.612, 0.0], [8.789, 0.0, 0.0], [0.0, 0.0, 28.536]], "elements": ["Ta", "Ta", "Ta", "Ta", "Ta", "Ta", "Ta", "Ta", "Ta", "N", "N", "N", "N", "N", "N", "N", "N", "N", "Ta", "Ta", "Ta", "Ta", "Ta", "Ta", "Ta", "Ta", "Ta", "N", "N", "N", "N", "N", "N", "N", "N", "N", "Ta", "Ta", "Ta", "Ta", "Ta", "Ta", "Ta", "Ta", "Ta", "N", "N", "N", "N", "N", "N", "N", "N", "N", "In", "In", "In", "In", "In", "In", "In", "In", "In", "In", "In", "In", "In", "In", "In", "In", "In", "In", "In", "In", "In", "In", "In", "In", "In", "In", "In", "In"], "positions_angstrom": [[-4.428, -7.62, 12.378], [-1.477, -7.629, 12.422], [1.454, -7.596, 12.42], [-1.463, -2.55, 12.369], [1.45, -2.538, 12.367], [4.412, -2.54, 12.423], [-2.909, -5.1, 12.385], [0.008, -5.066, 12.371], [2.941, -5.045, 12.38], [5.855, -1.685, 10.929], [-0.01, -1.69, 10.912], [2.934, -1.691, 10.93], [4.405, -4.228, 10.936], [-1.462, -4.235, 10.914], [1.468, -4.222, 10.912], [2.922, -6.756, 10.935], [-2.937, -6.776, 10.937], [-0.005, -6.771, 10.929], [-0.002, 0.002, 9.492], [2.93, -0.001, 9.498], [5.856, 0.001, 9.498], [-1.468, -2.535, 9.484], [1.466, -2.534, 9.485], [4.395, -2.535, 9.498], [-2.93, -5.075, 9.493], [0.0, -5.076, 9.485], [2.931, -5.072, 9.492], [5.86, -1.692, 8.089], [0.0, -1.692, 8.089], [2.93, -1.692, 8.089], [4.395, -4.229, 8.089], [-1.465, -4.229, 8.089], [1.465, -4.229, 8.089], [2.93, -6.766, 8.089], [-2.93, -6.766, 8.089], [0.0, -6.766, 8.089], [0.0, -0.0, 6.539], [2.93, -0.0, 6.539], [5.86, -0.0, 6.539], [-1.465, -2.537, 6.539], [1.465, -2.537, 6.539], [4.395, -2.537, 6.539], [-2.93, -5.075, 6.539], [0.0, -5.075, 6.539], [2.93, -5.075, 6.539], [5.861, -1.691, 5.5], [0.001, -1.691, 5.5], [2.931, -1.691, 5.5], [4.396, -4.228, 5.5], [-1.464, -4.228, 5.5], [1.466, -4.228, 5.5], [2.931, -6.766, 5.5], [-2.929, -6.766, 5.5], [0.001, -6.766, 5.5], [1.804, -9.277, 14.845], [0.293, -11.825, 14.874], [4.381, -10.992, 14.781], [7.167, -9.601, 14.838], [5.702, -7.044, 14.872], [4.188, -14.08, 14.847], [-1.654, -14.103, 14.866], [4.791, -7.776, 17.626], [4.285, -11.022, 17.684], [7.42, -9.936, 17.716], [10.518, -8.824, 17.728], [3.648, -14.277, 17.708], [6.785, -13.106, 17.648], [1.277, -12.152, 17.651], [2.331, -7.224, 20.337], [1.703, -10.487, 20.337], [4.842, -9.399, 20.337], [7.982, -8.312, 20.337], [1.076, -13.749, 20.337], [4.215, -12.662, 20.337], [7.354, -11.574, 20.337], [3.142, -9.072, 23.036], [2.514, -12.334, 23.036], [5.653, -11.247, 23.036], [8.792, -10.16, 23.036], [6.281, -7.985, 23.036], [5.025, -14.509, 23.036], [-0.625, -13.422, 23.036]]}, "structure_relaxed_by_DFT": {"cell_angstrom": [[-4.395, -7.612, 0.0], [8.789, 0.0, 0.0], [0.0, 0.0, 28.536]], "elements": ["Ta", "Ta", "Ta", "Ta", "Ta", "Ta", "Ta", "Ta", "Ta", "N", "N", "N", "N", "N", "N", "N", "N", "N", "Ta", "Ta", "Ta", "Ta", "Ta", "Ta", "Ta", "Ta", "Ta", "N", "N", "N", "N", "N", "N", "N", "N", "N", "Ta", "Ta", "Ta", "Ta", "Ta", "Ta", "Ta", "Ta", "Ta", "N", "N", "N", "N", "N", "N", "N", "N", "N", "In", "In", "In", "In", "In", "In", "In", "In", "In", "In", "In", "In", "In", "In", "In", "In", "In", "In", "In", "In", "In", "In", "In", "In", "In", "In", "In", "In"], "positions_angstrom": [[-4.433, -7.628, 12.362], [-1.479, -7.63, 12.383], [1.448, -7.593, 12.379], [-1.468, -2.549, 12.334], [1.445, -2.531, 12.336], [4.413, -2.534, 12.381], [-2.898, -5.095, 12.364], [0.01, -5.063, 12.337], [2.934, -5.035, 12.366], [5.855, -1.684, 10.92], [-0.01, -1.691, 10.902], [2.933, -1.693, 10.921], [4.407, -4.228, 10.929], [-1.462, -4.233, 10.903], [1.466, -4.222, 10.904], [2.921, -6.755, 10.929], [-2.937, -6.777, 10.929], [-0.007, -6.77, 10.92], [-0.003, 0.001, 9.49], [2.929, -0.002, 9.493], [5.857, 0.001, 9.492], [-1.468, -2.536, 9.481], [1.466, -2.536, 9.482], [4.395, -2.536, 9.493], [-2.93, -5.077, 9.49], [-0.001, -5.077, 9.482], [2.931, -5.073, 9.49], [5.86, -1.692, 8.089], [0.0, -1.692, 8.089], [2.93, -1.692, 8.089], [4.395, -4.229, 8.089], [-1.465, -4.229, 8.089], [1.465, -4.229, 8.089], [2.93, -6.766, 8.089], [-2.93, -6.766, 8.089], [0.0, -6.766, 8.089], [0.0, -0.0, 6.539], [2.93, -0.0, 6.539], [5.86, -0.0, 6.539], [-1.465, -2.537, 6.539], [1.465, -2.537, 6.539], [4.395, -2.537, 6.539], [-2.93, -5.075, 6.539], [0.0, -5.075, 6.539], [2.93, -5.075, 6.539], [5.861, -1.691, 5.5], [0.001, -1.691, 5.5], [2.931, -1.691, 5.5], [4.396, -4.228, 5.5], [-1.464, -4.228, 5.5], [1.466, -4.228, 5.5], [2.931, -6.766, 5.5], [-2.929, -6.766, 5.5], [0.001, -6.766, 5.5], [1.778, -9.26, 14.826], [0.287, -11.832, 14.866], [4.368, -10.985, 14.772], [7.184, -9.611, 14.824], [5.701, -7.033, 14.872], [4.179, -14.091, 14.83], [-1.642, -14.111, 14.858], [4.77, -7.751, 17.673], [4.266, -11.004, 17.696], [7.414, -9.906, 17.748], [10.502, -8.78, 17.753], [3.657, -14.27, 17.746], [6.791, -13.05, 17.674], [1.276, -12.155, 17.692], [2.352, -7.244, 20.449], [1.724, -10.506, 20.449], [4.863, -9.419, 20.449], [8.002, -8.331, 20.449], [1.096, -13.768, 20.449], [4.235, -12.681, 20.449], [7.374, -11.593, 20.449], [3.162, -9.091, 23.148], [2.534, -12.354, 23.148], [5.674, -11.266, 23.148], [8.813, -10.179, 23.148], [6.301, -8.004, 23.148], [5.046, -14.528, 23.148], [-0.605, -13.441, 23.148]]}, "work_of_adhesion_is_capped": "The calculated work to part is larger than the metal's own work of cohesion, so the work of adhesion is the latter. The work to part is the interface's, and a margin of under about 0.1 J/m² doesn't settle which would break first.", "notes_on_the_results": {"warnings": ["The first layer's atoms have moved sideways against one another by 0.7 Å in rms, so that layer has turned or rearranged under the rest of the film, and the results are for that structure. In PET-MAD this placing takes 3.46 J/m² to part, against a median of 3.44 for all 16."]}, "run_times": ["search of a film's placings with PET-MAD (82 atoms): 47 s on 16 vCPUs (Intel Xeon).", "r²SCAN+rVV10 relaxation of a slab, 5 runs (28 to 82 atoms): 57 to 376 s each on 16 vCPUs (AMD EPYC, Intel Xeon)."]}